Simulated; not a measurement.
{"formula": "SrLaAuTe3", "space_group": "P2_1/m", "property": "Bader charges", "method": {"name": "r²SCAN+rVV10, with Bader's analysis of the density", "program": "our DFT code", "known_error": "In our tests on over 100 crystals, our DFT code's and VASP's mean charges of an element differed by 0.01 e in the median, and by about 0.3 e at most, in perchlorates, where our DFT code's match a calculation with all the electrons."}, "notes": ["Sites are numbered by element in the order of the structure's list, and are given only where an element's atoms differ by 0.05 e or more.", "A Bader charge is not an oxidation state: in a salt it's usually smaller, and in an alloy it also counts how the atoms share the space.", "Our own script averages the atoms' charges, and gives any maximum of the density on a bond between two like atoms of a non-metal or metalloid to those atoms.", "The values leave out spin–orbit coupling.", "The remaining notes are on the crystal's structure and ground state.", "Without spin–orbit coupling, a narrow gap in r²SCAN+rVV10 of a compound of Sb, Te, Hg or Tl can be too wide as well as too narrow."], "caution": "The crystal's structure or ground state is in some doubt; see the notes after the results.", "structure": {"cell": {"a": 9.077, "b": 4.465, "c": 10.088, "beta": 102.84}, "sites": [["Sr", "2e", 0.1937, 0.25, 0.2556], ["La", "2e", 0.6818, 0.25, 0.1706], ["Au", "2e", 0.0907, 0.25, 0.5845], ["Te", "2e", 0.0767, 0.25, 0.8604], ["Te", "2e", 0.5748, 0.25, 0.8387], ["Te", "2e", 0.7505, 0.25, 0.489]], "relaxed_in": "r²SCAN+rVV10", "starting_structure": "a calculated one from the Open Quantum Materials Database"}, "values": {"mean_charges_e": {"Sr": 1.49, "La": 1.73, "Au": -0.34, "Te": -0.96}, "charges_of_unlike_sites_e": {"Te1": -1.0, "Te2": -1.28, "Te3": -0.6}, "mean_basin_volumes_Å3": {"Sr": 20.7, "La": 22.8, "Au": 25.2, "Te": 43.6}}, "ground_state": {"method": "r²SCAN+rVV10", "program": "our DFT code", "energy_above_hull_meV_per_atom": 71, "magnetic_order": "none"}, "notes_on_the_results": {"notes": ["The remaining notes are on the crystal's structure and ground state.", "The crystal's relaxation moved far from the starting structure."]}, "run_times": {"this_property": ["Our DFT code, r²SCAN+rVV10 single point with Bader charges (12 atoms, 100 k-points): 32 s on 16 vCPUs (Intel Xeon)."]}}